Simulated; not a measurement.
{"formula": "Yb2YSbO6", "space_group": "P2_1/c", "property": "plasma frequency and Fermi velocity", "method": {"name": "r²SCAN", "program": "The DFT code and BoltzTraP2 26.3.1", "known_error": "In our tests on 28 metals, its plasma frequencies missed the measured ones by 13% in the median and were mostly too high, most of all in the magnets Fe and FeSn, at 1.7 and 2.6 times the measured."}, "notes": ["BoltzTraP2 interpolated the bands from 588 irreducible k-points. The sums over the Fermi surface are at 300 K, without spin–orbit coupling. The plasma frequency is Drude's, unscreened. All electrons are taken to have one mean free path λ, which isn't calculated. Correlations that make electrons heavier are left out.", "The remaining notes are on the crystal's structure and ground state.", "r²SCAN binds trivalent Yb too weakly, by about 0.6 eV for each Yb atom beyond its usual error, and divalent YbCl₂ by 0.4, in our tests against measurement."], "caution": "Some of these results are doubtful; see the notes after them.", "values": {"plasma_frequency_eV": 0.48, "rms_fermi_velocity_1e5_m_per_s": 0.93, "resistivity_times_mean_free_path_1e-16_ohm_m2": 349, "lowest_plasma_frequency_eV": 0.43, "highest_plasma_frequency_eV": 0.51, "resistivity_times_mean_free_path_along_best_axis_1e-16_ohm_m2": 321, "resistivity_times_mean_free_path_along_worst_axis_1e-16_ohm_m2": 423}, "structure": {"cell": {"a": 5.61, "b": 5.835, "c": 9.855, "beta": 124.66}, "sites": [["Yb", "4e", 0.2668, 0.0549, 0.7492], ["Y", "2a", 0, 0, 0], ["Sb", "2d", 0.5, 0, 0.5], ["O", "4e", 0.1451, 0.0514, 0.2662], ["O", "4e", 0.2706, 0.6853, 0.06], ["O", "4e", 0.3894, 0.213, 0.0683]], "relaxed_in": "r²SCAN", "starting_structure": "a guess, made by putting other elements into another crystal's structure, and relaxing or resizing it with learned potentials"}, "ground_state": {"method": "r²SCAN", "program": "dft", "energy_above_hull_meV_per_atom": 202, "magnetic_order": "none"}, "notes_on_the_results": {"notes": ["The plasma frequency is 0.43 eV at 10° from a and 0.51 across that direction, with a root mean square of 0.48. On their own k-mesh, these sums have 0.14 states per eV and atom at the Fermi level.", "The resistivity times λ is 321 × 10⁻¹⁶ Ω m² along b, 322 at 11° from the normal to the ab plane and 423 at 11° from a, with a harmonic mean of 349.", "r²SCAN puts ytterbium's filled 4f states too high, so the real crystal may be a semiconductor, with no Fermi surface.", "In this method it has few carriers, whose number rests on a slight overlap of the bands, so these figures are only rough.", "The remaining notes are on the crystal's structure and ground state.", "r²SCAN puts ytterbium's filled 4f states too high, which often closes a gap. In that functional the crystal's electrons nearly fill whole bands, so the real one may well be a semiconductor.", "Spin–orbit coupling takes the ground state's density of states at the Fermi level from 0.23 to 0.80 per eV per atom. So large a change may come from a sharp peak, and is then unreliable."]}, "run_times": {"this_property": ["r²SCAN single point with band energies, 5 runs (20 atoms, 200 k-points): from 30 s (bands at 88 k-points) to 61 s (bands at 588 k-points) on 16 vCPUs (Intel Xeon), summing to 3.7 min.", "BoltzTraP2, band interpolation and Boltzmann transport, 3 runs (20 atoms, 30 bands): from 7 s (88 irreducible k-points) to 8 s (226 irreducible k-points) on 4 vCPUs (AMD EPYC), summing to 22 s.", "Together these used 61 vCPU-minutes."]}}